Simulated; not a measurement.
{"material": "amorphous SiO₂/largely crystalline HfO₂ with an oxide layer of 75% Po and 25% Ra", "family": "dipole layers between amorphous silica and largely crystalline hafnia", "design": {"dopant": "Ra", "codopant": "Po", "share": 75}, "added_cations_1e14_per_cm2": {"Po": 5.44, "Ra": 1.81}, "method": "Learned potentials made this structure. NEP89 quenched the two films, and PET-MAD relaxed them, and then, with every mass set to 25 u, melted the middle of the stack at 5000 K, held it at 3200 K for 4.5 ps, cooled it to 1400 K in 9 ps and then to 100 K, and relaxed it. r²SCAN at 500 eV (PAW, Γ point, dipole correction) then relaxed it for up to 12 steps, towards 0.12 eV/Å. Atoms tagged 0 stayed where the potentials put them, and those tagged 2 moved as one body. The undoped stacks' and crystalline oxides' values were calculated beforehand in the DFT code, with the same PAW files. A threshold shift is the vacuum step of a blank, which is the same stack with a layer of HfO₂, less this stack's.", "check_against_measurements": "This method missed its check: for six elements, differences between mean shifts were 0.32 V off, where 0.25 was allowed and predicting no change gives 0.44. That supports a large change's direction, and not its size. The other quantities are unchecked. No measured shift was compared for Po. No measured shift was compared for Ra.", "limits": "There is no silicon channel, gate metal or fixed charge, and the layer was put at the interface by hand. The potentials have no explicit long-range electrostatics. PET-MAD's energies favour large dipoles more than r²SCAN's do, so it probably exaggerates differences between layers. The slab's free faces can set its gap. The melt's height is fixed by an assumed volume for each oxide, which the added thickness mostly repeats.", "note": "This is one small glass. Its step scatters from glass to glass by 0.6 to 1.2 V, depending on the layer, so only the mean of many is a prediction. A state's shares are as the DFT code divides it among the atoms, and another division would give other shares.", "zero_of_the_shifts": "The blank only adds HfO₂ to HfO₂, which should shift nothing, yet its vacuum step lies 0.26 ± 0.05 V from that of the stack with no layer, for an unknown cause. So the zero of these shifts is unsure by about that much, and those from the blank were mostly more negative than the measured ones.", "threshold_shift_of_all_cells_V": {"mean": -1.266, "standard_error": 0.074, "cells": 126, "mean_from_the_stack_with_no_layer": -0.997}, "r2SCAN": {"vacuum_step_hafnia_less_silica_eV": -1.296, "slab_gap_eV": 3.058, "highest_filled_state_shares": {"O": 0.83, "Si": 0.0, "Hf": 0.04, "Po": 0.13, "Ra": 0.01}, "lowest_empty_state_shares": {"O": 0.48, "Si": 0.04, "Hf": 0.01, "Po": 0.47, "Ra": 0.0}, "threshold_shift_V": -0.529, "largest_force_left_eV_per_angstrom": 0.094, "dopants": {"Po": {"effective_coordination_number": 4.02, "oxygen_bond_angstrom": 2.098, "share_of_its_oxygens_on_Si": 0.32, "share_of_its_oxygens_on_Hf": 0.55}, "Ra": {"effective_coordination_number": 8.0, "oxygen_bond_angstrom": 2.905, "share_of_its_oxygens_on_Si": 0.25, "share_of_its_oxygens_on_Hf": 0.69}}, "Si_O_Si_bridges": 41, "oxygens_on_one_Si": 14, "O_O_bonds": 0}, "structure_from_the_learned_potentials": {"cell_angstrom": [10.5, 10.5, 30.0], "elements": "O Si O O O O O O Si Si O O O Si O O O Si O O Si O O O Si Si O Si Si Si Si O O O O O O Si Si O Si O Si O O O O O Si Si O O O Si O O O Si O O Si O Si O O Si Si O O O O O Hf O O O Hf O O O O O O O O O Hf O Hf O O O O O O O Hf O O O O O Hf O Hf O O O Hf O Hf Hf Hf O O O Hf O Hf Hf O O O Hf Hf O Hf O Hf O O Hf O O O Hf O Hf Hf Hf O Hf O O Po Ra O O Po Ra O O Po Po O Po O Po O O O O O O O O", "tags": "1100001100011111010100011011000110001000100101011100010010010101011010002121112222112222121221221112211112122222121211112112212221221111121221111111111111111111111111", "positions_angstrom": [[1.848, 8.3, 11.864], [0.709, 1.206, 9.529], [7.84, 9.416, 5.932], [8.157, 5.403, 7.721], [1.144, 0.239, 6.179], [3.814, 4.537, 5.919], [6.952, 8.988, 10.739], [7.013, 0.919, 9.836], [5.002, 1.686, 6.454], [2.759, 5.348, 6.882], [5.724, 2.92, 5.708], [4.004, 6.875, 12.023], [4.752, 10.278, 10.477], [4.55, 9.233, 14.341], [3.278, 3.381, 13.24], [5.511, 4.796, 12.715], [7.448, 3.324, 9.23], [10.116, 3.82, 11.157], [1.737, 1.59, 8.301], [4.045, 6.444, 16.571], [8.158, 5.497, 6.094], [0.932, 2.723, 5.981], [3.029, 6.828, 6.3], [9.412, 4.839, 10.09], [0.806, 9.468, 11.474], [9.995, 9.21, 8.984], [10.122, 8.775, 10.541], [2.719, 7.388, 12.884], [6.322, 9.556, 6.498], [4.019, 7.942, 6.916], [8.679, 4.283, 8.772], [5.385, 5.64, 10.218], [0.871, 4.477, 11.871], [1.177, 5.092, 6.781], [6.14, 9.698, 8.116], [0.122, 8.522, 5.936], [8.293, 8.902, 13.095], [4.744, 5.787, 8.778], [5.435, 4.437, 6.163], [9.903, 0.354, 9.034], [4.845, 3.605, 13.552], [5.652, 0.36, 5.838], [0.051, 3.935, 6.558], [5.164, 3.915, 15.111], [9.838, 3.474, 7.953], [5.088, 2.613, 10.489], [8.956, 8.503, 7.972], [5.731, 8.935, 13.258], [5.028, 7.628, 17.052], [6.231, 2.267, 9.367], [4.578, 7.365, 8.352], [5.369, 8.294, 6.084], [9.338, 4.465, 5.605], [6.972, 8.473, 12.3], [8.583, 6.984, 5.694], [2.973, 9.179, 6.825], [0.154, 2.448, 10.409], [1.333, 9.26, 6.782], [5.412, 1.902, 7.999], [1.988, 6.189, 13.643], [9.041, 8.372, 6.35], [3.262, 8.319, 14.093], [1.845, 1.586, 6.681], [0.293, 10.192, 12.805], [5.596, 4.886, 7.725], [5.373, 6.079, 11.771], [6.203, 10.022, 9.734], [3.397, 1.702, 6.271], [4.252, 0.291, 14.157], [3.217, 5.222, 8.464], [0.969, 8.95, 8.339], [6.674, 5.241, 5.464], [6.398, 7.741, 24.109], [1.305, 8.107, 18.391], [10.354, 6.003, 24.483], [5.621, 2.222, 13.098], [8.099, 9.663, 19.038], [8.834, 7.743, 19.027], [2.296, 9.499, 24.53], [5.101, 9.49, 24.479], [2.615, 4.243, 22.706], [10.395, 4.254, 22.52], [1.225, 9.351, 20.62], [2.049, 4.335, 15.863], [2.297, 5.993, 24.524], [7.87, 0.744, 22.719], [6.396, 0.742, 24.106], [7.542, 9.495, 24.536], [10.499, 4.388, 20.439], [10.401, 0.746, 22.523], [9.308, 0.92, 18.863], [10.347, 2.506, 24.474], [2.62, 0.744, 22.715], [6.759, 4.053, 18.669], [5.151, 7.736, 22.521], [7.873, 7.748, 22.725], [5.448, 0.71, 20.412], [1.097, 2.628, 20.352], [6.443, 2.563, 20.743], [5.144, 4.24, 22.513], [2.29, 2.498, 24.525], [1.504, 0.183, 10.56], [7.928, 2.545, 19.397], [9.23, 9.635, 20.809], [5.369, 4.414, 20.247], [10.403, 7.76, 22.53], [4.384, 8.185, 18.509], [7.867, 4.25, 22.713], [3.735, 5.993, 22.996], [7.538, 2.495, 24.524], [8.985, 5.998, 23.009], [1.147, 4.247, 24.103], [2.658, 9.435, 19.238], [5.15, 0.737, 22.518], [4.061, 0.57, 18.916], [5.1, 5.986, 24.475], [5.27, 7.649, 20.413], [6.49, 9.353, 20.268], [10.437, 7.603, 20.307], [3.869, 4.404, 16.576], [5.096, 2.494, 24.472], [3.962, 9.416, 20.864], [9.313, 4.075, 18.812], [1.153, 7.748, 24.113], [1.147, 0.747, 24.108], [4.128, 6.028, 20.899], [3.736, 9.494, 23.002], [7.543, 5.992, 24.534], [8.98, 2.499, 23.0], [3.763, 2.388, 16.924], [10.352, 9.506, 24.494], [3.731, 2.494, 22.995], [9.189, 2.458, 20.952], [6.515, 6.17, 19.913], [6.779, 0.92, 18.826], [7.91, 5.802, 18.124], [5.041, 8.866, 15.912], [6.393, 4.243, 24.101], [0.155, 0.743, 20.4], [8.989, 9.499, 23.014], [2.621, 7.746, 22.718], [1.443, 4.265, 13.75], [7.954, 9.652, 17.026], [9.235, 5.983, 20.963], [8.194, 4.584, 14.333], [10.388, 2.488, 16.548], [1.066, 5.957, 19.972], [6.741, 6.87, 12.136], [8.779, 8.805, 15.326], [5.995, 1.307, 16.102], [6.53, 7.1, 17.324], [8.257, 2.596, 14.758], [2.9, 2.361, 18.915], [9.421, 1.287, 13.174], [4.065, 4.34, 18.681], [1.057, 6.953, 16.679], [1.52, 0.547, 18.761], [4.199, 1.27, 11.857], [0.306, 8.617, 15.737], [9.182, 0.27, 15.048], [8.986, 3.398, 12.255], [3.999, 2.451, 20.739], [10.153, 4.835, 14.668], [0.502, 2.292, 13.94], [9.77, 6.268, 17.141], [7.813, 4.768, 16.353]]}, "structure_after_r2SCAN": {"cell_angstrom": [10.5, 10.5, 30.0], "elements": "O Si O O O O O O Si Si O O O Si O O O Si O O Si O O O Si Si O Si Si Si Si O O O O O O Si Si O Si O Si O O O O O Si Si O O O Si O O O Si O O Si O Si O O Si Si O O O O O Hf O O O Hf O O O O O O O O O Hf O Hf O O O O O O O Hf O O O O O Hf O Hf O O O Hf O Hf Hf Hf O O O Hf O Hf Hf O O O Hf Hf O Hf O Hf O O Hf O O O Hf O Hf Hf Hf O Hf O O Po Ra O O Po Ra O O Po Po O Po O Po O O O O O O O O", "tags": "1100001100011111010100011011000110001000100101011100010010010101011010002121112222112222121221221112211112122222121211112112212221221111121221111111111111111111111111", "positions_angstrom": [[2.06, 8.209, 11.647], [0.736, 1.172, 9.514], [7.84, 9.416, 5.932], [8.157, 5.403, 7.721], [1.144, 0.239, 6.179], [3.814, 4.537, 5.919], [7.001, 8.978, 10.629], [6.982, 0.947, 9.858], [5.002, 1.686, 6.454], [2.759, 5.348, 6.882], [5.724, 2.92, 5.708], [4.121, 6.611, 12.164], [4.746, 10.271, 10.456], [4.537, 9.272, 14.138], [3.568, 3.458, 13.014], [5.933, 4.645, 12.471], [7.448, 3.324, 9.23], [10.257, 3.841, 11.077], [1.737, 1.59, 8.301], [4.358, 6.453, 16.217], [8.158, 5.497, 6.094], [0.932, 2.723, 5.981], [3.029, 6.828, 6.3], [9.46, 4.842, 10.06], [0.927, 9.346, 11.396], [9.995, 9.21, 8.984], [10.179, 8.711, 10.513], [2.796, 7.32, 12.798], [6.322, 9.556, 6.498], [4.019, 7.942, 6.916], [8.679, 4.283, 8.772], [5.483, 5.716, 10.172], [1.052, 4.511, 11.705], [1.177, 5.092, 6.781], [6.14, 9.698, 8.116], [0.122, 8.522, 5.936], [8.175, 9.177, 13.08], [4.744, 5.787, 8.778], [5.435, 4.437, 6.163], [9.903, 0.354, 9.034], [5.16, 3.516, 13.31], [5.652, 0.36, 5.838], [0.051, 3.935, 6.558], [5.548, 3.83, 14.844], [9.838, 3.474, 7.953], [5.02, 2.649, 10.42], [8.956, 8.503, 7.972], [5.609, 9.024, 12.953], [5.295, 7.655, 16.738], [6.209, 2.293, 9.364], [4.578, 7.365, 8.352], [5.369, 8.294, 6.084], [9.338, 4.465, 5.605], [6.979, 8.569, 12.214], [8.583, 6.984, 5.694], [2.973, 9.179, 6.825], [0.239, 2.425, 10.385], [1.333, 9.26, 6.782], [5.412, 1.902, 7.999], [1.891, 6.259, 13.573], [9.041, 8.372, 6.35], [3.288, 8.29, 13.995], [1.845, 1.586, 6.681], [0.405, 9.946, 12.777], [5.596, 4.886, 7.725], [5.563, 6.031, 11.746], [6.198, 10.04, 9.711], [3.397, 1.702, 6.271], [4.123, 0.304, 13.947], [3.217, 5.222, 8.464], [0.969, 8.95, 8.339], [6.674, 5.241, 5.464], [6.786, 7.789, 23.75], [1.633, 8.162, 18.104], [10.742, 6.05, 24.123], [5.752, 2.037, 12.894], [8.467, 9.701, 18.693], [9.214, 7.79, 18.725], [2.684, 9.547, 24.17], [5.489, 9.538, 24.119], [3.003, 4.291, 22.346], [10.783, 4.302, 22.16], [1.607, 9.436, 20.309], [2.428, 4.338, 15.593], [2.685, 6.041, 24.164], [8.259, 0.792, 22.359], [6.785, 0.79, 23.746], [7.931, 9.543, 24.176], [10.857, 4.432, 20.057], [10.79, 0.793, 22.163], [9.688, 0.95, 18.487], [10.735, 2.554, 24.114], [3.008, 0.792, 22.355], [7.124, 4.137, 18.408], [5.54, 7.783, 22.161], [8.261, 7.796, 22.365], [5.835, 0.754, 20.057], [1.477, 2.68, 19.979], [6.849, 2.582, 20.399], [5.532, 4.288, 22.153], [2.679, 2.546, 24.165], [1.537, 0.145, 10.536], [8.297, 2.602, 19.022], [9.605, 9.697, 20.444], [5.741, 4.455, 19.933], [10.791, 7.808, 22.17], [4.655, 8.199, 18.187], [8.255, 4.298, 22.353], [4.123, 6.04, 22.636], [7.926, 2.543, 24.165], [9.373, 6.046, 22.649], [1.535, 4.295, 23.743], [3.011, 9.497, 18.91], [5.538, 0.785, 22.158], [4.438, 0.602, 18.594], [5.488, 6.034, 24.115], [5.62, 7.695, 20.065], [6.854, 9.39, 19.893], [10.822, 7.653, 19.957], [4.246, 4.402, 16.272], [5.484, 2.541, 24.112], [4.335, 9.457, 20.52], [9.693, 4.147, 18.416], [1.541, 7.796, 23.753], [1.536, 0.795, 23.748], [4.492, 6.066, 20.54], [4.124, 9.542, 22.642], [7.931, 6.039, 24.174], [9.368, 2.547, 22.64], [4.062, 2.396, 16.625], [10.741, 9.554, 24.134], [4.119, 2.542, 22.635], [9.562, 2.512, 20.572], [6.89, 6.239, 19.615], [7.161, 0.963, 18.453], [8.234, 5.89, 17.813], [5.205, 8.928, 15.637], [6.781, 4.29, 23.741], [0.522, 0.8, 20.044], [9.377, 9.546, 22.654], [3.009, 7.794, 22.358], [1.668, 4.241, 13.582], [8.285, 9.534, 16.672], [9.635, 6.027, 20.602], [8.484, 4.48, 14.202], [11.021, 2.208, 16.337], [1.411, 5.978, 19.498], [6.842, 6.94, 12.157], [9.274, 8.813, 15.061], [6.285, 1.14, 15.768], [6.806, 7.184, 17.032], [8.513, 2.505, 14.624], [3.295, 2.404, 18.611], [9.716, 1.258, 13.062], [4.436, 4.354, 18.355], [1.351, 7.009, 16.409], [1.889, 0.616, 18.399], [4.159, 1.272, 11.776], [0.832, 8.737, 15.533], [9.639, 0.298, 14.917], [9.191, 3.386, 12.204], [4.406, 2.504, 20.416], [10.427, 4.603, 14.595], [0.9, 2.204, 13.61], [9.917, 6.638, 16.592], [8.012, 4.861, 16.117]]}, "run_times": ["melt and quench of 2 cells with the learned potential PET-MAD, 64 runs (166 atoms): 2,063 to 6,003 s each on 4 vCPUs (AMD EPYC, Intel Xeon).", "r²SCAN relaxation, 128 runs (166 atoms): 557 to 3,109 s each on 16 vCPUs (AMD EPYC, Intel Xeon).", "HSE06 single point, 4 runs (166 atoms): 847 to 1,569 s each on 16 vCPUs (AMD EPYC, Intel Xeon)."]}